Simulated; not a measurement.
{"formula": "Sc2MgIr5B2", "space_group": "P4/mbm", "property": "Bader charges", "method": {"name": "r²SCAN, with Bader's analysis of the density", "program": "our DFT code", "known_error": "In our tests on over 100 crystals, our DFT code's and VASP's mean charges of an element differed by 0.01 e in the median, and by about 0.3 e at most, in perchlorates, where our DFT code's match a calculation with all the electrons."}, "notes": ["Sites are numbered by element in the order of the structure's list, and are given only where an element's atoms differ by 0.05 e or more.", "A Bader charge is not an oxidation state: in a salt it's usually smaller, and in an alloy it also counts how the atoms share the space.", "Our own script averages the atoms' charges, and gives any maximum of the density on a bond between two like atoms of a non-metal or metalloid to those atoms.", "Electrons between the atoms, as in an electride, count as an atom's unless the density has a maximum there.", "The values leave out spin–orbit coupling."], "structure": {"cell": {"a": 9.483, "c": 3.012}, "sites": [["Sc", "4g", 0.1778, 0.6778, 0], ["Mg", "2a", 0, 0, 0], ["Ir", "2c", 0, 0.5, 0.5], ["Ir", "8j", 0.0694, 0.2202, 0.5], ["B", "4g", 0.3748, 0.8748, 0]], "relaxed_in": "r²SCAN", "starting_structure": "a calculated one from the Alexandria database"}, "values": {"mean_charges_e": {"Sc": 1.68, "Mg": 1.61, "Ir": -1.05, "B": 0.14}, "charges_of_unlike_sites_e": {"Ir1": -0.7, "Ir2": -1.14}, "mean_basin_volumes_Å3": {"Sc": 9.5, "Mg": 4.7, "Ir": 19.8, "B": 6.3}}, "ground_state": {"method": "r²SCAN", "program": "our DFT code", "energy_above_hull_meV_per_atom": 0, "magnetic_order": "none"}, "run_times": {"this_property": ["Our DFT code, r²SCAN single point with Bader charges (20 atoms, 324 k-points): 44 s on 16 vCPUs (Intel Xeon)."]}}